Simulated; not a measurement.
{"film": "amorphous Ga–Zn oxide (Ga:Zn = 1:2)", "defect": "one F in place of an O", "series": "F atoms in place of O in amorphous Ga–Zn oxide (Ga:Zn = 1:2), from site to site", "method": "Plane-wave PAW DFT in our DFT code, at the one k-point (¼, ¼, ¼) and at the film's own fixed lattice. r²SCAN found the structures, with the middle of a smooth cutoff at 330 eV in the searches and then at 540 eV. HSE06, DD-PBE0 and HISS are single points at those structures, at 510 eV. DD-PBE0 has 1/ε∞ = 0.302 of exact exchange, by the film's calculated ε∞, and HISS is a double range-separated hybrid. An even number of electrons was relaxed without spin, and then tested for a lower magnetic state in r²SCAN, but not in the hybrids. \"HSE06, relaxed\" is no single point, but has each structure converged again in HSE06. At each charge DFT relaxed starting structures about the site. Where a first round of those gave a form of the wanted sort, with an even number of electrons, a learned potential proposed more. The lowest form of that sort was taken, which needn't be the lowest in the cell. Where hops were searched, it then settled, step by step, into any lower minimum that it reaches with its charge kept, either over less than 0.2 eV or, if that minimum is no hop away, by a way no higher than its lowest hop. The film wasn't annealed about it. At +1 it's the ion F⁻ at the chosen O's site, or within 2.5 Å of it. At −1, r²SCAN searched for a form that traps two further electrons on metals, of which one lies within 4.2 Å of that site or of the ion. Where there is none, or the level (+1/−1) lies over the conduction edge, it's a shallow donor as far as this search shows, and any such trap is at most metastable. Its starts had the ion at or beside its site, so that form and level are for an ion that has had no time to diffuse away. Parting into a neutral vacancy and a distant ion is often lower, and is estimated apart, where both were calculated. That adds the vacancy's formation energy to that of the added ion that is its cell's lowest in r²SCAN, with no interaction or barrier. Charge 0 wasn't searched, since all three traps of one electron that we tested gave it to the band in a larger cell. A formation energy has the Fermi level at the same method's conduction edge, counts F from ½F₂ and O from ½O₂ at rest, and has Kumagai and Oba's correction for a charge's images. A level (q/q′) is the Fermi level at which those charges' lowest forms tie. Unless they say otherwise, levels are counted from the same method's conduction edge in the perfect cell, with its atoms at rest, so a positive one is in the band. The valence edge is that cell's highest filled level, and a level under it means that the holes would rather be in the band. Two charges' forms may lie at different places, and what is calculated from both then includes the energy of that move. The edges are from a 2×2×2 mesh through Γ. Electrons that spread over more than a quarter of the atoms are the band's, and give no value. Atoms' charges and spins, lengths and harmonic wavenumbers are r²SCAN's, the last with all but the defect's own atoms held. A free energy adds the ideal gases, those atoms' modes and an O₂'s spin states, less the chosen O's three modes for each O of the film that those atoms include or replace, and no other change in the film's vibrations or edges. To see whether the glass itself had relaxed, each of r²SCAN's forms was undone and relaxed, which can miss a gain. A form one hop away wasn't, and may include one. It's the end of a hop that was recorded, and others may end lower. In, Ga and Zn count as bonded to O, F or N within 2.65, 2.35 and 2.5 Å, and to Cl within 0.35 more. Two anions are bonded within 2.1 Å, or 2.3 with Cl. A metal's count of O leaves out an added O₂. Its bond to O is broken or made if it passes that length by 0.15 Å on both sides. Coordinates are in Å from the middle of the defect's anions, or from the O that has most of a lone hole, as are a form's distances to the chosen site and to other forms. The film's change leaves out any atom that is added or taken out, with its bonds.", "film's_making": "The film is modelled by 7 cubic, periodic and stoichiometric cells of 156 atoms, with no surface and no hydrogen of their own. A learned potential cooled each from a melt, at 30 K/ps from 1,900 to 700 K, at no pressure. Most compositions were cooled more slowly, but those like this one then tend to crystallise. 1 more of this film's cells was dropped for beginning to crystallise. r²SCAN relaxed the cells to zero pressure, though a cube keeps a shear stress of about 1 GPa, and aged them: it put a vacancy (neutral, and +2) or a proton at each O, or a hydride beside each metal atom, relaxed, undid that and relaxed again, and kept any form that was over 0.04 eV lower with no O–O or metal–metal bond. A wider search can still find lower ones. A sputtered or ALD film isn't made so, and its structure may differ.", "known_errors": "At 30 sites of ten such defects in three compositions, r²SCAN's search was repeated with up to twice the starts and other random shakes. Of their 55 forms, 51 kept their energy within 0.05 eV. The other four differed by 0.3 to 0.5 eV (20 to 35% of r²SCAN's mean gap), two each way, so a search can miss a lower form. The two that fell were among the five traps beside F or Cl, so the level (+1/−1) may well be too high, there by 0.15 eV. In cells four times as large, relaxed again in r²SCAN at the lower cutoff and with no new search, 55 formation energies moved by 0.13 eV, and 39 levels by 0.12 (root mean squares; both about 9% of that gap). Those of charged added O, of two holes and of two trapped electrons moved by up to 0.5. At the same structures, 16 r²SCAN levels differed in VASP by 0.04 eV, and 47 formation energies by 0.08 (root mean squares; 3 and 6% of that gap). From each method's conduction edge, 27 two-electron levels of added O, and of N, F or Cl in an O's place, lay on average 0.60 eV higher in r²SCAN than in the RPA with G₀W₀'s edge, and 0.42 higher in HSE06 (20 and 14% of G₀W₀'s gap). DD-PBE0's and HISS's differed from the RPA's by 2 and 4% of it (root mean squares).", "lab_check": "No energy or level of this defect in an amorphous film was compared with a measurement, so those and their trends with composition are unchecked. In crystals, the enthalpies of making ZnF₂ and GaF₃ from their metals' oxides and F₂, with O₂ given off, were compared with measured ones, at 298 K and with r²SCAN's harmonic modes. HSE06's were 2.5% off (0.05 eV for each F; a root mean square), within our bar of 0.2 eV, r²SCAN's and DD-PBE0's 3%, and HISS's 6%. In crystalline In₂O₃ and ZnO, r²SCAN's search found no form that traps further electrons. That agrees with measured films of In₂O₃ and (Mg,Zn)O, in which F is a shallow donor, though most of their F gives no carrier. HSE06's gap of amorphous InGaZnO₄ is 21% under measured ones, and DD-PBE0's and HISS's are 8 to 9% over.", "cell": {"atoms": "Ga24 Zn48 O84", "side_Å": 12.67, "film's_density_g/cm³": 5.14}, "site": "cell 5, site 113 (GaZn2), an O that was chosen at random, apart from its cell's others", "that_O_in_the_perfect_film": {"its_metals_(and_how_many_O_each_has)": "Ga at 1.77 Å (4 O), Zn at 1.90 Å (4 O), Zn at 1.96 Å (4 O)", "Bader_charge_e": -1.3, "electron's_potential_energy_over_the_mean_at_O_eV": 0.59, "atoms_within_3.5_Å_of_it_xyz": "O 0.00 0.00 0.00; Ga -0.45 -0.85 -1.48; Zn -0.76 1.15 1.31; Zn 1.72 0.93 0.04; O 0.77 2.39 0.85; O -1.86 -2.01 -0.92; O 0.63 -2.48 1.42; O -1.42 0.29 -2.58; O 2.45 -0.17 1.66; O -0.16 -0.01 3.04; Ga 1.21 -1.20 2.55; O -3.06 0.73 -0.13; O 0.70 -1.91 -2.44; O 3.00 -0.02 -1.09; Zn -1.07 -2.98 0.70; O 0.95 2.61 -2.02"}, "cell's_gap_eV": {"r²SCAN": 1.56, "HSE06": 2.77, "DD-PBE0": 3.98, "HISS": 3.66, "HSE06, relaxed": 2.79}, "calculated_static_permittivity_in_the_correction": 10.6, "charges": [{"charge": "+1", "starting_structures": "24", "it_is": "a fluoride ion", "its_anions": [{"atom": "F", "its_metals_(and_how_many_O_each_has)": "Ga at 1.84 Å (3 O), Zn at 2.13 Å (3 O), Zn at 2.15 Å (3 O)", "Bader_charge_e": -0.78}], "from_the_chosen_site_Å": 0.13, "film's_change": {"furthest_move": "O by 0.25 Å"}, "atoms_within_3.5_Å_xyz": "F 0.00 0.00 0.00; Ga -0.43 -1.00 -1.48; Zn -0.71 1.18 1.62; Zn 1.89 1.02 0.13; O 0.78 2.27 0.99; O 0.63 -2.39 1.33; O -1.34 0.23 -2.47; O -1.81 -2.04 -0.79; O 2.44 -0.18 1.72; O -2.96 0.68 0.01; O -0.15 -0.07 3.12; Ga 1.23 -1.26 2.61; O 3.00 -0.05 -1.00; O 0.78 -2.02 -2.33; O 0.99 2.50 -1.86; Zn -1.11 -3.12 0.83", "its_own_atoms'_wavenumbers_cm⁻¹": [510, 232, 200], "formation_energy_eV": {"r²SCAN": -0.77, "HSE06": -0.49, "DD-PBE0": -0.01, "HISS": -0.15, "HSE06, relaxed": -0.48}, "of_which_the_images'_correction_in_r²SCAN_eV": 0.16, "to_add_for_a_free_energy_eV": {"against": "1 bar of F₂ and 0.2 bar of O₂", "100 °C": -0.06, "250 °C": -0.09}}, {"charge": "−1", "starting_structures": "40, of which 25 shared their charge with a band, or had no bond to hold it", "it_is": "a fluoride ion, with two electrons trapped near it", "its_anions": [{"atom": "F", "its_metals_(and_how_many_O_each_has)": "Zn at 1.92 Å (3 O), Zn at 2.25 Å (4 O)", "Bader_charge_e": -0.81}], "trapped_electrons": {"of_the_highest_filled_level": "Ga with 3 O has 26% (and gains 0.78 e), Zn with 3 O has 19% (and gains 0.36 e)", "closest_of_those_metals": "Ga–Zn at 2.44 Å, against 3.19 in the perfect film"}, "from_the_chosen_site_Å": 1.82, "film's_change": {"furthest_move": "Zn by 0.49 Å"}, "atoms_within_3.5_Å_xyz": "F 0.00 0.00 0.00; Zn 0.62 1.72 0.58; Zn 0.27 -2.21 -0.31; O -0.33 -1.37 -2.08; Zn -0.38 -0.42 2.47; O -1.80 1.47 -1.14; O 1.30 0.58 2.23; O -2.00 0.34 1.71; Ga -1.76 -0.15 -2.00; O -0.71 -2.20 1.43; Ga 1.24 -0.15 -2.41; Zn -2.34 -1.39 0.70; O 1.98 -1.94 0.55; Ga 2.61 -0.62 1.62; Ga -2.40 2.00 0.62; O -0.86 2.90 1.10; Zn 2.80 1.23 -1.14; O -3.14 -0.96 -1.03; O 2.05 2.78 -0.16", "its_own_atoms'_wavenumbers_cm⁻¹": [416, 246, 211], "trapped_electrons'_Kohn–Sham_level_from_the_conduction_edge_eV": {"r²SCAN": -0.56, "HSE06": -1.27, "DD-PBE0": -2.33, "HISS": -1.81, "HSE06, relaxed": -1.24}, "formation_energy_eV": {"r²SCAN": 0.53, "HSE06": 0.34, "DD-PBE0": -0.14, "HISS": 0.14, "HSE06, relaxed": 0.33}, "of_which_the_images'_correction_in_r²SCAN_eV": 0.12, "to_add_for_a_free_energy_eV": {"against": "1 bar of F₂ and 0.2 bar of O₂", "100 °C": -0.07}}], "between_the_charges'_forms_in_r²SCAN_Å": {"+1 and −1": 1.9}, "levels_from_the_conduction_edge_eV": {"(+1/−1)": {"r²SCAN": 0.65, "HSE06": 0.42, "DD-PBE0": -0.07, "HISS": 0.15, "HSE06, relaxed": 0.41}}, "stablest_of_these_charges_at_the_conduction_edge,_before_any_hop": {"r²SCAN": "+1", "HSE06": "+1", "DD-PBE0": "−1", "HISS": "+1", "HSE06, relaxed": "+1"}, "those_methods_agree_on_it": false, "formation_energy_of_this_site's_bare_vacancy,_before_any_settling_elsewhere,_by_charge_eV": {"+2": {"r²SCAN": 4.37, "HSE06": 4.84, "DD-PBE0": 5.99, "HISS": 6.08, "HSE06, relaxed": 4.85}, "0": {"r²SCAN": 3.44, "HSE06": 3.26, "DD-PBE0": 3.37, "HISS": 3.7, "HSE06, relaxed": 3.26}}, "energy_of_filling_it_from_½F₂,_with_electrons_at_the_conduction_edge_eV": {"from charge 0 to +1": {"r²SCAN": -4.21, "HSE06": -3.75, "DD-PBE0": -3.37, "HISS": -3.86, "HSE06, relaxed": -3.74}, "from charge +2 to +1": {"r²SCAN": -5.14, "HSE06": -5.33, "DD-PBE0": -6.0, "HISS": -6.23, "HSE06, relaxed": -5.33}}, "if_it_parts_into_that_vacancy_and_a_distant_ion": {"added_ions_compared_in_this_cell": 2, "formation_energy_of_the_lowest_at_−1_eV": {"r²SCAN": -3.81, "HSE06": -3.89, "DD-PBE0": -4.47, "HISS": -4.5, "HSE06, relaxed": -3.91}, "its_sum_with_the_neutral_vacancy's_eV": {"r²SCAN": -0.37, "HSE06": -0.63, "DD-PBE0": -1.1, "HISS": -0.79, "HSE06, relaxed": -0.65}, "that_sum_over_the_searched_form_at_−1_eV": {"r²SCAN": -0.9, "HSE06": -0.97, "DD-PBE0": -0.96, "HISS": -0.93, "HSE06, relaxed": -0.99}, "level_(+1/−1)_with_that_sum,_from_the_conduction_edge_eV": {"r²SCAN": 0.2, "HSE06": -0.07, "DD-PBE0": -0.55, "HISS": -0.32, "HSE06, relaxed": -0.09}}, "notes": ["At charge −1 the ion lies 1.8 Å from its site, so that form may be better seen as an added ion near a neutral vacancy.", "In r²SCAN, HSE06, HISS and relaxed HSE06 it's a shallow donor here, unless the ion can leave its site behind, and this form at −1 is at most metastable."], "note_on_the_runs": "A run of rough relaxations has up to four, with the time of all and the steps of the longest.", "run_times": ["rough r²SCAN relaxations of a search, in our DFT code, 23 runs (156 atoms): 55 to 1,507 s each on 4 vCPUs (AMD EPYC, Intel Xeon).", "relaxations with a learned potential, and not DFT (156 atoms): 6 s on one shared H100.", "r²SCAN relaxation and single point, in our DFT code, 3 runs (156 atoms): 117 to 360 s each on 8 vCPUs (AMD EPYC, Intel Xeon).", "single points in HSE06, DD-PBE0, HISS, with the search for lower states, in our DFT code, 3 runs (156 atoms): 37 to 76 s each on one H100.", "HSE06 relaxation and single point, in our DFT code, 3 runs (156 atoms): 21 to 42 s each on one H100.", "r²SCAN force constants by finite differences, in our DFT code, 3 runs (156 atoms): 164 to 205 s each on 8 vCPUs (AMD EPYC).", "the molecule F₂ in each method, with its modes, in our DFT code (2 atoms): 195 s on 8 vCPUs (AMD EPYC).", "the molecule O₂ in each method, in our DFT code (2 atoms): 43 s on one H200.", "single points in r²SCAN, HSE06, DD-PBE0, HISS, with the search for lower states, in our DFT code (156 atoms): 116 s on one H100.", "single points in HSE06, with the search for lower states, in our DFT code (156 atoms): 42 s on one H100."]}